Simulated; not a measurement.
{"formula": "Cs3SrCu2(SCN)7", "space_group": "I-42m", "property": "refractive index and optical absorption", "method": {"name": "r²SCAN by independent particles, moved to HSE06's gap, without excitons, local fields, phonons or spin–orbit coupling", "program": "dft", "known_error": "In our tests on 54 crystals with direct gaps over 1.2 eV, it missed the refractive index measured below the gap by 3% on average, while Abbe numbers were about a quarter too high, and absorption near the edge was often only half the measured."}, "notes": ["Local fields, which are strong in a molecule or a molecular ion, would lower the index most along its bonds, and can halve the birefringence.", "The remaining notes are on the crystal's structure and ground state.", "r²SCAN puts Cu's and Ag's filled d levels too high, so such a compound's gap is typically 0.6 to 1.1 eV too narrow, and can close."], "values": {"refractive_index_at_long_wavelengths": 1.85, "electronic_permittivity": 3.42, "refractive_index_at_589_nm": 1.9, "refractive_index_at_589_nm_by_polarisation": {"across c": 1.96, "along c": 1.78}, "birefringence_at_long_wavelengths": 0.158, "birefringence_at_589_nm": 0.177, "abbe_number": 24, "onset_of_direct_absorption_at_1_per_μm_eV": 4.43, "onset_above_band_gap_eV": 0.01, "onset_of_direct_absorption_at_10_per_μm_eV": 4.72, "direct_absorption_at_589_nm_per_μm": 0, "efficiency_of_an_ideal_solar_cell_0.5_μm_thick_by_direct_absorption_percent": 0.0}, "measured": ["Measured on Cs3Cu2Sr(CNS)7 (tetragonal): refractive index 1.6982 (single crystal, at 589 nm, along c).", "Measured on Cs3Cu2Sr(CNS)7 (phase not stated): refractive index 1.8535 (at 589 nm, in the basal plane).", "Measured on Cs3Cu2Sr(CNS)7 (tetragonal): refractive index 1.8525 (single crystal, at 589 nm, in the basal plane)."], "structure": {"cell": {"a": 10.842, "c": 19.944}, "sites": [["Cs", "4c", 0, 0.5, 0], ["Cs", "8i", 0.2356, 0.2356, 0.2014], ["Sr", "4e", 0, 0, 0.4046], ["Cu", "8i", 0.1465, 0.1465, 0.9026], ["C", "4e", 0, 0, 0.2069], ["C", "8i", 0.2107, 0.2107, 0.5041], ["C", "16j", 0.0748, 0.316, 0.355], ["N", "4e", 0, 0, 0.2656], ["N", "8i", 0.1346, 0.1346, 0.4988], ["N", "16j", 0.0021, 0.2365, 0.3605], ["S", "4e", 0, 0, 0.1238], ["S", "8i", 0.1828, 0.1828, 0.0145], ["S", "16j", 0.0726, 0.3235, 0.848]], "relaxed_in": "r²SCAN", "starting_structure": "a calculated one from the Materials Project"}, "ground_state": {"method": "r²SCAN", "program": "dft", "energy_above_hull_meV_per_atom": 147, "magnetic_order": "none"}, "notes_on_the_results": {"notes": ["Every transition is moved up by 1.13 eV, which makes the least direct gap 4.42 eV, as in HSE06. That is also its band gap.", "The transition across r²SCAN's least direct gap, at Γ, is weak: its Kane energy 2|p|²/m is 0.16 eV, as a mean over polarisations (0.24 across c and 0.00 along c). That is summed over the 2 transitions within about 0.03 eV of the lowest. The first transition at that point whose mean Kane energy is 1 eV or more lies 0.42 eV higher.", "Some polarisation reaches 1 per μm at 4.42 eV, and at 4.67 eV all of them do, a spread of 0.25 eV. By axis, it is first reached at 4.42 eV across c and 4.67 eV along c.", "Up to 11 eV, the mean ε₂, smoothed by 0.1 eV, has peaks of 2.5 at 5.1 eV, 3.7 at 6.0 eV and 5.5 at 7.2 eV.", "The onsets share the error of HSE06's gap. In our tests on crystals other than halides to which it gave 4 to 6 eV, HSE06 missed 14 measured band gaps by 0.4 eV on average, nearly always too narrow, and 28 edges of absorption by as much, either way."]}, "run_times": {"this_property": ["HSE06 single point with band energies (54 atoms, 9 k-points, bands at 5 k-points): 1.8 min on 32 vCPUs (Intel Xeon).", "r²SCAN single point with independent-particle optics (54 atoms, 16 k-points, 409 bands, k·p interpolation between the k-points): 1.8 min on 16 vCPUs (Intel Xeon).", "r²SCAN single point with independent-particle optics (54 atoms, 16 k-points, 1 k-point for the optics, 110 empty bands): 54 s on 16 vCPUs (Intel Xeon).", "Together these used 99 vCPU-minutes."]}}